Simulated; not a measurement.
{"conductor": "Ru (hcp)", "boundary": "(11-24)[1-100] symmetric tilt boundary", "disorientation_deg": 76, "guest": "Zn", "series": ["The resistance that guests add to the (11-24)[1-100] symmetric tilt boundary of Ru (hcp)", "The resistance that Zn adds to conductors' grain boundaries"], "method": "Landauer transmission at zero bias between two semi-infinite perfect crystals, from plane-wave PAW DFT in our DFT code, in r²SCAN, PBEsol and LAK (the meta-GGA of Lebeda, Aschebrock and Kümmel), all on one structure. The junction's potential comes from a slab of 118 atoms, with about 15 Å or more of each crystal, k-points that span 38 Å or more, a Gaussian smearing of 0.1 eV and no search for lower electronic states. Each crystal's potential comes from a bulk run of its own. The plane waves fade out smoothly around 450 eV in r²SCAN, 360 eV in PBEsol and 570 eV in LAK. The conductance per area, G, is averaged over the electrons' energies at 300 K, with the atoms at rest, and is summed over 603 inequivalent k-points in r²SCAN, which the program refined. With G₁ and G₂ the perfect crystals' ballistic conductances, the specific resistance is 1/G − (1/G₁ + 1/G₂)/2, a formula that takes the arriving electrons' directions to be randomised. 1 fΩ m² is 10⁻¹⁵ Ω m². Those sizes and methods are of the cell with 3.1 guests per nm². The clean boundary has the same cutoffs, in its own repeat.", "structure_found_by": "The clean boundary is flat, ordered and at 0 K. 1,062 trials on interatomic potentials, ranked by the learned potential PET-MAD, proposed its forms. r²SCAN relaxed the best in a periodic bicrystal, whose boundaries are about 13 Å apart, and this is the lowest that ended soundly, or the simplest that ties with it. It was then set between two perfect crystals at r²SCAN's lattice, which were held at the offset of that bicrystal's grains, and r²SCAN relaxed the 20 Å between them again, in a slab with about 7 Å or more of each. At 1.55 guests per nm², a learned potential proposed the guest's sites, r²SCAN relaxed 6 of them, and the lowest sound one was taken. Each denser cell starts from that site in a smaller repeat, with no new search, so it needn't be the lowest form at its coverage, and whether it would form wasn't calculated. Every cell was relaxed as a bicrystal with guests at one of its two boundaries, whose grains could part and slide, and then between perfect crystals as the clean one was. The guests are an ordered array, and not a random one. The dilute guest had no moment over 0.1 μB, so no cell has spin.", "tests": "On 15 ordered grain boundaries in 11 conductors, 25 Å of each crystal in the slab changed the resistance by at most 0.5%. Relaxing a region about 10 Å thicker around each of those boundaries changed its resistance by at most 2%. As a second code, SIESTA with TBtrans repeated 200 of our smaller ordered boundaries in PBEsol, on the same structures and by the same formula. Of those, 95 had a guest, and 183 were drawn at random. It gave no result on 2 more. Our DFT code's whole resistance differed from SIESTA's by a median 1.3%, and by at most 20%. In seven null tests, in which the guest was the host's own atom in a shaken supercell, the resistance came within 1.5% of the clean boundary's, and our margin for a real change is twice that. Without the refined run, what the guests add in the main method moved by a median 0.2% of the clean boundary's resistance, and by at most 3%, in 51 cells of 19 cases. A null test at copper's coherent twin was then 3.6% off, so without that run the margin is 7% at a boundary that reflects under a tenth.", "lab_check": "We found no usable measurement of what a known amount of an impurity adds to a boundary's resistance. On elemental metals' clean boundaries this method missed its lab check, as in earlier studies, since real polycrystals resisted up to several times as much.", "the_dilute_site": {"about": "In r²SCAN, PBEsol and RPBE, on r²SCAN's structures, scaled to each method's lattice, at a fixed length and at 0 K. A negative energy favours the boundary over the guest's lowest site in the bulk. In 20 tests, twice the area moved such an energy by about 0.04 eV on average (3 to 6% of the mean size), and by 0.2 eV at most. The lab check above isn't of these energies.", "sort": "in place of Ru", "distance_from_the_boundary's_plane_A": 0.0}, "by_coverage": [{"guests_per_nm2": 1.55, "guests'_spacing_along_their_rows_and_between_those_A": [8.3, 7.7], "doubts": ["Some of these results are doubtful; see the notes after them."], "results": {"r²SCAN": {"specific_resistance_fOhm_m2": 0.68, "conductance_per_fOhm_m2": 0.802, "perfect_crystal's_ballistic_conductance_per_fOhm_m2": 1.76, "percent_of_channels_reflected": 54.5, "program's_estimate_of_the_k_sum's_error_in_the_conductance_percent": 0.9}, "PBEsol": {"specific_resistance_fOhm_m2": 0.68, "conductance_per_fOhm_m2": 0.8003, "perfect_crystal's_ballistic_conductance_per_fOhm_m2": 1.76, "percent_of_channels_reflected": 54.4, "program's_estimate_of_the_k_sum's_error_in_the_conductance_percent": 0.9}, "LAK": {"specific_resistance_fOhm_m2": 0.688, "conductance_per_fOhm_m2": 0.7974, "perfect_crystal's_ballistic_conductance_per_fOhm_m2": 1.77, "percent_of_channels_reflected": 54.9, "program's_estimate_of_the_k_sum's_error_in_the_conductance_percent": 0.9}}, "clean_boundary's_specific_resistance_fOhm_m2": {"r²SCAN": 0.743, "PBEsol": 0.741, "LAK": 0.749}, "added_resistance_fOhm_m2": {"r²SCAN": -0.063, "PBEsol": -0.062, "LAK": -0.061}, "added_as_percent_of_the_clean": {"r²SCAN": -8, "PBEsol": -8, "LAK": -8}, "agreement": "All 3 methods with a value have it lower the resistance, by 8%.", "in_r²SCAN": {"guest's_neighbours_within_1.25_times_its_shortest_bonds_A": {"Ru": [2.74, 2.74, 2.77, 2.77, 2.79, 2.79, 2.8, 2.8, 2.81, 2.81, 2.82, 2.82]}, "widening_over_the_clean_boundary_A": 0.01, "grains'_slide_from_the_start_A": 0.0, "largest_change_in_a_distance_under_3.5_A_from_the_start_A": 0.01, "guest's_Bader_charge_e": 0.31}, "notes_on_the_results": {"doubts": ["In r²SCAN and PBEsol and LAK this cell or the clean one lacks the second, refined self-consistent run, so their difference is less sure.", "In the transmission's longer slab r²SCAN leaves a force of 0.17 eV/Å on a relaxed atom."]}}, {"guests_per_nm2": 3.1, "guests'_spacing_along_their_rows_and_between_those_A": [4.7, 6.9], "doubts": ["Some of these results are doubtful; see the notes after them."], "results": {"r²SCAN": {"specific_resistance_fOhm_m2": 0.683, "conductance_per_fOhm_m2": 0.7995, "perfect_crystal's_ballistic_conductance_per_fOhm_m2": 1.76, "percent_of_channels_reflected": 54.6, "program's_estimate_of_the_k_sum's_error_in_the_conductance_percent": 0.9}, "PBEsol": {"specific_resistance_fOhm_m2": 0.682, "conductance_per_fOhm_m2": 0.798, "perfect_crystal's_ballistic_conductance_per_fOhm_m2": 1.75, "percent_of_channels_reflected": 54.4, "program's_estimate_of_the_k_sum's_error_in_the_conductance_percent": 0.9}, "LAK": {"specific_resistance_fOhm_m2": 0.694, "conductance_per_fOhm_m2": 0.7939, "perfect_crystal's_ballistic_conductance_per_fOhm_m2": 1.77, "percent_of_channels_reflected": 55.1, "program's_estimate_of_the_k_sum's_error_in_the_conductance_percent": 0.9}}, "clean_boundary's_specific_resistance_fOhm_m2": {"r²SCAN": 0.743, "PBEsol": 0.741, "LAK": 0.749}, "added_resistance_fOhm_m2": {"r²SCAN": -0.06, "PBEsol": -0.059, "LAK": -0.055}, "added_as_percent_of_the_clean": {"r²SCAN": -8, "PBEsol": -8, "LAK": -7}, "agreement": "All 3 methods with a value have it lower the resistance, by 7% to 8%.", "in_r²SCAN": {"guest's_neighbours_within_1.25_times_its_shortest_bonds_A": {"Ru": [2.74, 2.74, 2.77, 2.77, 2.79, 2.79, 2.8, 2.8, 2.8, 2.8, 2.8, 2.8]}, "widening_over_the_clean_boundary_A": 0.02, "grains'_slide_from_the_start_A": 0.01, "largest_change_in_a_distance_under_3.5_A_from_the_start_A": 0.05, "guest's_Bader_charge_e": 0.31}, "notes_on_the_results": {"doubts": ["In r²SCAN and PBEsol and LAK this cell or the clean one lacks the second, refined self-consistent run, so their difference is less sure.", "In the transmission's longer slab r²SCAN leaves a force of 0.17 eV/Å on a relaxed atom."]}}], "the_boundary": {"about": "In r²SCAN, for the clean boundary in the periodic bicrystal. A bond joins atoms within 3.24 Å. An atom is disturbed if its neighbours lie, as a root mean square, over a tenth of the shortest bond from their places in either grain.", "lattice_constants_A": [2.704, 2.704, 4.262], "energy_J_m2": 1.985, "excess_volume_A3_per_A2": 0.33, "repeat's_area_A2": 32.3, "the_boundary's_plane_is": "a mirror", "disturbed_atoms_per_nm2": 31.0, "net_bonds_missing_per_nm2": 18.6, "shortest_distances_A": {"bicrystal": {"Ru–Ru": 2.32}, "bulk": {"Ru–Ru": 2.64}}}, "structure_at_3.1_guests_per_nm2": {"guest's_place_among_the_atoms_between_counted_from_0": 22, "repeat_in_the_plane_A": [[4.6836, 0.0, 0.0], [0.0, 6.8859, 0.0]], "lower_crystal": {"fills_the_heights_below_A": 3.094, "vectors_A": [[4.6836, 0.0, 0.0], [0.0, 6.8859, 0.0], [-2.3418, 1.0619, 0.8369]], "atoms_A": [["Ru", 0.394, 1.193, 6.023], ["Ru", 1.955, -0.127, 7.697]]}, "atoms_between_A": [["Ru", 4.294, 1.433, 3.525], ["Ru", 2.738, 4.877, 3.524], ["Ru", 1.956, 2.507, 4.346], ["Ru", 0.392, 5.949, 4.346], ["Ru", 4.295, 3.57, 5.182], ["Ru", 2.736, 0.128, 5.184], ["Ru", 1.956, 4.627, 6.016], ["Ru", 0.393, 1.183, 6.021], ["Ru", 2.737, 2.234, 6.871], ["Ru", 4.293, 5.677, 6.874], ["Ru", 1.958, 6.749, 7.683], ["Ru", 0.386, 3.307, 7.695], ["Ru", 4.298, 0.926, 8.54], ["Ru", 2.736, 4.363, 8.544], ["Ru", 0.424, 5.428, 9.334], ["Ru", 1.924, 1.997, 9.341], ["Ru", 2.708, 6.496, 10.22], ["Ru", 4.314, 3.034, 10.283], ["Ru", 0.397, 0.695, 11.062], ["Ru", 1.934, 4.117, 11.08], ["Ru", 2.732, 1.708, 11.739], ["Ru", 4.274, 5.158, 11.75], ["Zn", 1.926, 6.168, 12.893], ["Ru", 0.408, 2.688, 12.894], ["Ru", 4.273, 5.155, 14.037], ["Ru", 2.731, 1.705, 14.047], ["Ru", 1.933, 4.114, 14.706], ["Ru", 0.396, 0.692, 14.724], ["Ru", 4.313, 3.031, 15.504], ["Ru", 2.707, 6.493, 15.566], ["Ru", 1.923, 1.993, 16.446], ["Ru", 0.423, 5.425, 16.453], ["Ru", 2.735, 4.359, 17.242], ["Ru", 4.297, 0.922, 17.247], ["Ru", 0.384, 3.302, 18.092], ["Ru", 1.957, 6.744, 18.103], ["Ru", 4.291, 5.673, 18.912], ["Ru", 2.736, 2.229, 18.916], ["Ru", 0.391, 1.178, 19.766], ["Ru", 1.954, 4.623, 19.771], ["Ru", 2.734, 0.123, 20.603], ["Ru", 4.294, 3.565, 20.604], ["Ru", 0.39, 5.943, 21.44], ["Ru", 1.954, 2.501, 21.44], ["Ru", 2.736, 4.871, 22.263], ["Ru", 4.293, 1.427, 22.261]], "upper_crystal": {"fills_the_heights_above_A": 22.693, "vectors_A": [[-4.6836, 0.0, 0.0], [0.0, -6.8859, 0.0], [2.3418, -1.0619, 0.8369]], "atoms_A": [["Ru", 4.295, 0.929, 17.253], ["Ru", 2.734, 2.248, 18.926]]}}, "run_times": ["r²SCAN relaxation between two leads, in our DFT code (78 atoms): 11 s on one H200.", "r²SCAN relaxation of a bicrystal and its third vector, in our DFT code, 2 runs (120 atoms): 37 to 122 s each on 32 vCPUs (AMD EPYC).", "r²SCAN relaxation between two leads, in our DFT code, 2 runs (78 to 156 atoms): 101 to 329 s each on 32 vCPUs (AMD EPYC).", "r²SCAN transmission in our DFT code, 3 runs (118 to 236 atoms): 574 to 9,640 s each on 32 vCPUs (AMD EPYC, AMD EPYC 9755).", "PBEsol transmission in our DFT code, 3 runs (118 to 236 atoms): 804 to 7,087 s each on 32 vCPUs (AMD EPYC, AMD EPYC 9755, Intel Xeon).", "LAK transmission in our DFT code, in which at least one calculation stopped for want of memory (236 atoms): 647 s on 32 vCPUs (Intel Xeon).", "LAK transmission in our DFT code (236 atoms): 385 s on one H100.", "LAK transmission in our DFT code, 2 runs (118 atoms): 1,221 to 1,947 s each on 32 vCPUs (AMD EPYC 9755, Intel Xeon).", "r²SCAN relaxation of a bicrystal and its third vector, in our DFT code, 2 runs (60 atoms): 25 to 95 s each on 16 vCPUs (AMD EPYC, Intel Xeon 6975P-C)."]}